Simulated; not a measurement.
{"material": "amorphous Hf₀.₇Mg₀.₃O₁.₇ on monolayer WSe₂", "family": "amorphous insulators on monolayer channels", "design": {"channel": "WSe2", "host": "Hf", "guest": "Mg", "share": 0.3, "nitrogen": 0}, "what": "one cell of amorphous Hf₀.₇Mg₀.₃O₁.₇", "formula": "Hf28Mg12O68", "method": "Quenched from the melt with the learned potential PET-MAD, which also gave the vibrations, and relaxed with its cell in r²SCAN (our DFT code). The gap with vibrations is from one snapshot, so its difference from the gap at rest is noisy. A gap is at Γ. It passes over one filled level for every 20 anions, and up to as many empty ones that are spread over fewer than ten atoms. The optical permittivity is from r²SCAN in VASP.", "check_against_measurements": {"summary": "This method failed its check, against 20 barriers for holes by photoemission on MoS₂ and WS₂ of one or more layers. A change of insulator was 1.31 eV off (root mean square), where 0.5 was allowed and predicting no change gives 1.28. The values were 1.0 eV off, and the worst, one each of TiO₂ and ZnO, 2.5 eV. Three changes of channel on silica were 0.95 eV off, against 0.57. Six conduction edges by internal photoemission were from 0.4 eV too low to 1.4 eV too high. These figures are from before hydrogen was tethered to the anions in the melt. The channel's gap, which the barrier for electrons subtracts, is unchecked, as are the density, the permittivity and the bonds.", "properties": {}}, "caveats": ["By our own rule, a cell is partly crystallised if its cations' strongest Bragg peak is over half a perfect crystal's. Glassy ones have 0.15 to 0.4 of it, and some lie between.", "The hybrid's gaps of these glasses can miss those of real films by about 2 eV either way. Silica's is 9.9 eV against a measured 8.9 (Afanas'ev and Stesmans, 2000)."], "quench_ps": 14.4, "partly_crystallised": false, "density_g_cm3": 7.977, "optical_permittivity_zz": 3.869, "gap_ev": {"r2scan": 4.699, "hse06": 5.735, "dielectric_dependent_pbe0": 6.559, "dielectric_dependent_pbe0_with_vibrations": 6.189}, "cations": {"Hf": {"anions_around": 6.357, "median_bond_angstrom": 2.103}, "Mg": {"anions_around": 4.917, "median_bond_angstrom": 2.022}}, "largest_force_left_ev_angstrom": 0.057, "structure_from_learned_potential": {"lattice_angstrom": [[10.981, 0.0, 0.0], [0.0, 10.981, 0.0], [0.0, 0.0, 10.981]], "sites_fractional": [["Hf", 0.5598, 0.217, 0.5631], ["O", 0.9169, 0.7431, 0.7838], ["O", 0.5487, 0.0713, 0.7032], ["Hf", 0.0639, 0.7529, 0.664], ["Mg", 0.9062, 0.6003, 0.9054], ["O", 0.9831, 0.1475, 0.3764], ["O", 0.3706, 0.9575, 0.9291], ["Mg", 0.38, 0.3668, 0.4375], ["O", 0.5042, 0.3057, 0.1949], ["O", 0.675, 0.7514, 0.3586], ["O", 0.742, 0.6101, 0.5323], ["O", 0.0154, 0.5672, 0.6358], ["O", 0.2899, 0.091, 0.6542], ["O", 0.6844, 0.8805, 0.1432], ["Mg", 0.8428, 0.2654, 0.3946], ["Hf", 0.582, 0.1327, 0.8972], ["Mg", 0.9963, 0.6818, 0.3566], ["O", 0.7967, 0.4718, 0.0334], ["Hf", 0.4183, 0.6019, 0.1351], ["Hf", 0.2873, 0.6426, 0.4222], ["O", 0.5175, 0.4889, 0.0097], ["Hf", 0.5293, 0.8851, 0.7297], ["Hf", 0.7769, 0.3499, 0.885], ["Mg", 0.02, 0.7958, 0.0901], ["O", 0.4735, 0.6656, 0.4674], ["O", 0.1773, 0.6553, 0.8072], ["O", 0.559, 0.0059, 0.321], ["Hf", 0.7103, 0.7053, 0.1542], ["O", 0.1797, 0.8864, 0.0539], ["O", 0.0339, 0.6218, 0.0441], ["O", 0.2817, 0.4638, 0.0906], ["O", 0.0236, 0.4529, 0.8791], ["Hf", 0.6052, 0.5566, 0.4117], ["Hf", 0.2424, 0.8691, 0.2369], ["O", 0.9193, 0.2513, 0.9478], ["Mg", 0.1121, 0.4234, 0.5131], ["O", 0.5522, 0.0836, 0.081], ["O", 0.6003, 0.9338, 0.8995], ["O", 0.788, 0.3784, 0.262], ["Hf", 0.8597, 0.4911, 0.6188], ["Hf", 0.6066, 0.6046, 0.8779], ["O", 0.874, 0.3279, 0.7167], ["Hf", 0.3095, 0.2482, 0.745], ["Hf", 0.7666, 0.8095, 0.5274], ["Hf", 0.0375, 0.2873, 0.7972], ["Mg", 0.1286, 0.0367, 0.7108], ["O", 0.1838, 0.0317, 0.3352], ["Hf", 0.3235, 0.5784, 0.7046], ["O", 0.1195, 0.5586, 0.3828], ["O", 0.9496, 0.7714, 0.5062], ["Mg", 0.6471, 0.3914, 0.1381], ["Hf", 0.5117, 0.9042, 0.0691], ["Hf", 0.4549, 0.1449, 0.2406], ["O", 0.9771, 0.1226, 0.7155], ["Hf", 0.802, 0.1208, 0.6923], ["O", 0.5786, 0.3891, 0.4704], ["O", 0.4945, 0.5622, 0.7501], ["O", 0.3091, 0.6727, 0.9968], ["O", 0.4048, 0.2073, 0.91], ["O", 0.781, 0.0636, 0.8782], ["O", 0.924, 0.3985, 0.4827], ["O", 0.6047, 0.5645, 0.2232], ["O", 0.6538, 0.2751, 0.9918], ["O", 0.0794, 0.1047, 0.1009], ["O", 0.2488, 0.6883, 0.2386], ["O", 0.7742, 0.7061, 0.9786], ["O", 0.2896, 0.2055, 0.1489], ["O", 0.1684, 0.1642, 0.868], ["O", 0.2798, 0.4367, 0.8265], ["O", 0.1251, 0.8827, 0.7911], ["Hf", 0.1756, 0.5343, 0.9545], ["O", 0.0562, 0.3642, 0.1907], ["O", 0.821, 0.9426, 0.4099], ["Mg", 0.4084, 0.3415, 0.0384], ["Mg", 0.7283, 0.9997, 0.2674], ["O", 0.7396, 0.1795, 0.5258], ["O", 0.585, 0.8719, 0.5536], ["O", 0.9146, 0.9069, 0.0004], ["O", 0.2972, 0.4931, 0.5442], ["O", 0.7938, 0.9331, 0.6732], ["O", 0.4539, 0.7843, 0.2138], ["O", 0.4374, 0.3155, 0.6462], ["O", 0.7585, 0.5179, 0.8022], ["O", 0.2243, 0.7067, 0.5839], ["O", 0.1523, 0.3111, 0.6603], ["O", 0.822, 0.1153, 0.1823], ["Hf", 0.9045, 0.0888, 0.0346], ["Hf", 0.0054, 0.9652, 0.4082], ["O", 0.2107, 0.3165, 0.3763], ["O", 0.327, 0.8564, 0.4119], ["O", 0.8715, 0.6418, 0.2327], ["O", 0.4384, 0.1822, 0.4276], ["Hf", 0.5118, 0.8421, 0.3855], ["O", 0.38, 0.5112, 0.3114], ["Hf", 0.1215, 0.203, 0.2657], ["Hf", 0.9099, 0.469, 0.1728], ["Mg", 0.2685, 0.012, 0.4979], ["Hf", 0.2596, 0.8139, 0.8891], ["O", 0.0503, 0.8398, 0.2737], ["O", 0.3607, 0.9907, 0.1616], ["O", 0.3845, 0.7806, 0.7531], ["O", 0.6546, 0.756, 0.769], ["Hf", 0.7959, 0.86, 0.861], ["O", 0.6692, 0.2469, 0.7637], ["O", 0.1025, 0.9424, 0.5568], ["Mg", 0.2044, 0.4581, 0.2533], ["Hf", 0.2483, 0.0813, 0.0179], ["O", 0.5496, 0.7148, 0.0259]]}, "structure_after_r2scan": {"lattice_angstrom": [[11.234, 0.115, -0.112], [0.115, 11.129, 0.063], [-0.112, 0.063, 10.621]], "sites_fractional": [["Hf", 0.5829, 0.2431, 0.5679], ["O", 0.915, 0.7424, 0.7873], ["O", 0.5453, 0.0797, 0.7052], ["Hf", 0.0587, 0.7478, 0.6655], ["Mg", 0.906, 0.5964, 0.9177], ["O", 0.9863, 0.1387, 0.3857], ["O", 0.3692, 0.9569, 0.9266], ["Mg", 0.3684, 0.3616, 0.4468], ["O", 0.4847, 0.3123, 0.1593], ["O", 0.6652, 0.7503, 0.3629], ["O", 0.7457, 0.6241, 0.5398], ["O", 0.0026, 0.5606, 0.624], ["O", 0.2825, 0.0799, 0.6505], ["O", 0.6844, 0.879, 0.1461], ["Mg", 0.8383, 0.2402, 0.3847], ["Hf", 0.5859, 0.1385, 0.8944], ["Mg", 0.9991, 0.6781, 0.3543], ["O", 0.8163, 0.4653, 0.044], ["Hf", 0.4204, 0.6034, 0.1377], ["Hf", 0.2883, 0.6389, 0.4204], ["O", 0.5237, 0.4997, 0.0035], ["Hf", 0.5226, 0.8964, 0.7329], ["Hf", 0.7844, 0.3545, 0.8881], ["Mg", 0.0298, 0.8039, 0.0833], ["O", 0.4704, 0.6668, 0.4767], ["O", 0.1788, 0.6544, 0.8027], ["O", 0.5474, 0.003, 0.3162], ["Hf", 0.7084, 0.7046, 0.16], ["O", 0.1836, 0.8895, 0.0521], ["O", 0.0443, 0.6384, 0.036], ["O", 0.2826, 0.468, 0.0916], ["O", 0.0312, 0.4497, 0.8831], ["Hf", 0.6062, 0.5679, 0.4248], ["Hf", 0.2481, 0.8688, 0.2375], ["O", 0.9215, 0.2449, 0.9445], ["Mg", 0.1115, 0.4315, 0.5141], ["O", 0.5549, 0.0871, 0.0828], ["O", 0.5994, 0.94, 0.9024], ["O", 0.7607, 0.3538, 0.2621], ["Hf", 0.8521, 0.4826, 0.5987], ["Hf", 0.6106, 0.6127, 0.8724], ["O", 0.8797, 0.3322, 0.7107], ["Hf", 0.3102, 0.2375, 0.7334], ["Hf", 0.7669, 0.8124, 0.5311], ["Hf", 0.0404, 0.2884, 0.7986], ["Mg", 0.124, 0.0326, 0.7155], ["O", 0.1793, 0.0204, 0.3384], ["Hf", 0.3274, 0.579, 0.7084], ["O", 0.1237, 0.5552, 0.3732], ["O", 0.9461, 0.772, 0.5023], ["Mg", 0.6335, 0.3918, 0.1326], ["Hf", 0.5125, 0.909, 0.0738], ["Hf", 0.4519, 0.1586, 0.2288], ["O", 0.9804, 0.1247, 0.7177], ["Hf", 0.81, 0.1176, 0.6946], ["O", 0.6386, 0.4098, 0.5154], ["O", 0.4983, 0.5659, 0.7431], ["O", 0.3162, 0.6715, 0.9907], ["O", 0.416, 0.2149, 0.8951], ["O", 0.7786, 0.0627, 0.8815], ["O", 0.9161, 0.4058, 0.444], ["O", 0.6037, 0.5648, 0.2301], ["O", 0.6615, 0.2796, 0.9871], ["O", 0.0731, 0.0987, 0.1035], ["O", 0.2567, 0.6891, 0.2356], ["O", 0.7739, 0.7034, 0.9824], ["O", 0.2752, 0.1986, 0.1571], ["O", 0.1747, 0.1653, 0.8669], ["O", 0.2934, 0.4386, 0.8329], ["O", 0.1224, 0.8776, 0.795], ["Hf", 0.1722, 0.5403, 0.9558], ["O", 0.045, 0.3543, 0.2003], ["O", 0.8175, 0.9379, 0.4036], ["Mg", 0.4044, 0.3677, 0.9938], ["Mg", 0.7151, 0.0044, 0.2672], ["O", 0.7451, 0.1661, 0.5211], ["O", 0.5881, 0.8799, 0.5573], ["O", 0.9121, 0.9092, 0.006], ["O", 0.2927, 0.4934, 0.5495], ["O", 0.8006, 0.9346, 0.6761], ["O", 0.449, 0.7862, 0.214], ["O", 0.4265, 0.3099, 0.625], ["O", 0.758, 0.5194, 0.803], ["O", 0.2134, 0.7051, 0.5774], ["O", 0.1534, 0.3132, 0.6598], ["O", 0.823, 0.1135, 0.1945], ["Hf", 0.8997, 0.088, 0.0399], ["Hf", 0.9982, 0.9554, 0.4038], ["O", 0.2105, 0.3104, 0.3828], ["O", 0.3283, 0.8501, 0.4179], ["O", 0.862, 0.6292, 0.2477], ["O", 0.4819, 0.2205, 0.4075], ["Hf", 0.508, 0.8451, 0.3908], ["O", 0.3851, 0.5056, 0.3199], ["Hf", 0.1201, 0.1965, 0.2746], ["Hf", 0.8933, 0.4496, 0.2168], ["Mg", 0.2514, 0.9811, 0.5078], ["Hf", 0.2653, 0.8139, 0.8849], ["O", 0.0553, 0.8328, 0.2716], ["O", 0.3601, 0.9941, 0.163], ["O", 0.3845, 0.7855, 0.7454], ["O", 0.6514, 0.766, 0.7686], ["Hf", 0.7949, 0.8581, 0.8647], ["O", 0.6782, 0.2488, 0.7541], ["O", 0.0908, 0.9333, 0.5618], ["Mg", 0.2023, 0.4456, 0.2506], ["Hf", 0.2383, 0.0751, 0.0241], ["O", 0.552, 0.7199, 0.0278]]}, "run_times": ["r²SCAN and HSE06 on the channel in our DFT code, 2 runs (3 to 12 atoms): 24 to 45 s each on 16 vCPUs (AMD EPYC, Intel Xeon).", "melt, quench and vibrations of the glass with PET-MAD, 6 runs (108 atoms): 838 to 2,374 s each on 4 vCPUs (AMD EPYC, Intel Xeon).", "r²SCAN relaxation of the glass in our DFT code, 6 runs (108 atoms): 96 to 877 s each on 16 vCPUs (AMD EPYC).", "levels of the glass in our DFT code, once with HSE06 and twice with dielectric-dependent PBE0, 6 runs (108 atoms): 447 to 866 s each on 16 vCPUs (AMD EPYC).", "melt and quench of the film with PET-MAD, 16 runs (139 atoms): 1,595 to 2,445 s each on 4 vCPUs (AMD EPYC).", "relaxation of the sheet on the film with PET-MAD and D3, 16 runs (175 atoms): 423 to 785 s each on 4 vCPUs (AMD EPYC).", "r²SCAN+rVV10 relaxation of the stack in our DFT code, 16 runs (175 atoms): 116 to 274 s each on 16 vCPUs (AMD EPYC, Intel Xeon)."]}